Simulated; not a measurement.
{"formula": "TlCeP2Se6", "space_group": "P2_1/c", "property": "band gap", "method": {"name": "HSE06, without phonons or spin–orbit coupling", "program": "dft", "known_error": "We have no test on such magnets, and in our tests on 44 magnetic insulators of 3d metals HSE06 missed the measured gap by 0.7 eV on average."}, "notes": ["The least direct gap is taken within one spin.", "HSE06's band edges were sought on its k-mesh, at points where the ground state's bands lie at or near their edges, and where its own levels pointed to a narrower gap. So a place that symmetry doesn't fix is usually taken from those bands, and is only rough.", "Spin–orbit coupling, which is left out, splits a partly filled f shell, and may change this gap markedly.", "Coordinates of k are in the reciprocal axes of the conventional cell.", "The remaining notes are on the crystal's structure and ground state.", "r²SCAN leaves the 4f electron of trivalent Ce at the Fermi level, which can make an insulator a metal. A partly filled 4f shell has several states in r²SCAN, and a calculation can end in one that is up to 0.1 eV per atom above the lowest.", "r²SCAN+rVV10 can choose the wrong magnetic order, or give one to a crystal that really has none."], "structure": {"cell": {"a": 12.311, "b": 7.741, "c": 11.869, "beta": 109.85}, "sites": [["Tl", "4e", 0.1291, 0.0918, 0.3754], ["Ce", "4e", 0.3481, 0.605, 0.5944], ["P", "4e", 0.2056, 0.6184, 0.2662], ["P", "4e", 0.3213, 0.0982, 0.7541], ["Se", "4e", 0.1041, 0.5179, 0.3687], ["Se", "4e", 0.1237, 0.7109, 0.0826], ["Se", "4e", 0.2094, 0.209, 0.1377], ["Se", "4e", 0.3273, 0.6847, 0.8657], ["Se", "4e", 0.4078, 0.1936, 0.9372], ["Se", "4e", 0.4472, 0.5255, 0.1842]], "relaxed_in": "r²SCAN+rVV10", "starting_structure": "a calculated one from the Materials Project"}, "values": {"band_gap_eV": 2.52, "gap_type": "between opposite spins", "valence_top_at": "zone-boundary point k = (0.5, 0, 0)", "conduction_bottom_at": "near k = (0, 0.16, 0)", "least_direct_gap_eV": 2.65, "least_direct_gap_at": "zone-boundary point k = (0.5, 0, 0)", "band_gap_with_spin_orbit_eV": null}, "ground_state": {"method": "r²SCAN+rVV10", "program": "dft", "energy_above_hull_meV_per_atom": 0, "band_gap_eV": 0.98, "band_gap_with_spin_orbit_eV": 0.91, "magnetic_order": "ferromagnetic"}, "notes_on_the_results": {"notes": ["The valence top is in the minority spin, and the conduction bottom in the other.", "HSE06 with spin–orbit coupling isn't set up here for magnets. The change that the coupling makes in r²SCAN+rVV10 would leave a gap of 2.45 eV, but what it does to this partly filled shell there needn't hold in HSE06."]}, "run_times": {"this_property": ["HSE06 single point with band energies, with its SCF unconverged, 2 runs (40 atoms, 9 k-points, bands at 3 k-points, spin-polarised): 9.8 to 13 min each on 32 vCPUs (Intel Xeon).", "PBEsol+U single point, with its SCF unconverged, 2 runs (40 atoms, 4 k-points, spin-polarised): 9.3 to 13 min each on 4 vCPUs (AMD EPYC).", "PBEsol+U single point (40 atoms, 4 k-points, spin-polarised): 8.3 min on 16 vCPUs (AMD EPYC).", "PBEsol+U single point (40 atoms, 4 k-points, spin-polarised): 73 s on 4 vCPUs (AMD EPYC).", "PBEsol+U search for the lowest filling of the orbitals (40 atoms, 4 k-points, spin-polarised, light settings): 5.3 min on 4 vCPUs (AMD EPYC).", "HSE06 single point with band energies (40 atoms, 9 k-points, bands at 3 k-points, spin-polarised): 69 min on 32 vCPUs (Intel Xeon).", "Together these used 53 vCPU-hours."]}}